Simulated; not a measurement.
{"formula": "MoRh3Ga2", "space_group": "P4/mmm", "property": "optical response and colour of a metal", "method": {"name": "r²SCAN", "program": "dft", "known_error": "In our tests on 21 metals, its reflectance near 633 nm missed the measured one by 4 percentage points in the median, but by 19 to 28 in copper, TiN and AuAl₂, and in an earlier test by 38 in VN."}, "notes": ["The spectrum is that of independent particles, without local fields or spin–orbit coupling. The free electrons' damping isn't calculated, but taken as 0.1 eV. The transitions between bands are smeared by 0.1 eV, and their lifetimes, which would smooth peaks and dips, are left out.", "A reflectance is a flat surface's at normal incidence, and the colour is that of its mirror reflection in daylight. They and ε are means over polarisations. The film is free-standing and has that mean ε, and the sunlight is AM1.5G. The sphere is far smaller than the wavelength, and a value for a range is a mean over photon energy.", "The lowest plasmon is taken as the first energy at which ε₁ rises through zero with an ε₂ under 2, or under 5 if that zero is sharp. The strongest peak of energy loss can lie far higher. Over 8 eV ε₁ often grazes zero, so the plasmon can be many eV wide, and another zero could have counted. Its energy hasn't been tested against measurement."], "values": {"unscreened_plasma_energy_of_free_electrons_eV": 4.7, "least_unscreened_plasma_energy_over_polarisations_eV": 4.43, "polarisation_of_plasmon_and_onset": "none, as they are those of the mean ε", "lowest_plasmon_eV": 14.01, "interband_onset_eV": null, "reflectance_percent": {"450 nm": 56, "550 nm": 55, "633 nm": 60, "650 nm": 61}, "permittivity_at_633_nm": {"ε1": -1.3, "ε2": 27}, "interband_ε2": {"0.5 eV": 36, "0.75 eV": 32, "1 eV": 35, "1.25 eV": 38, "1.5 eV": 36, "2 eV": 26, "3 eV": 19, "5 eV": 8.2}, "plasmonic_quality_−ε1/ε2_at_633_nm": 0.05, "colour_CIELAB": {"L*": 80, "a*": 3, "b*": 0, "C*": 3}, "sunlight_absorbed_by_an_opaque_piece_percent": 40, "daylight_through_a_10_nm_film_percent": 18, "width_of_hyperbolic_range_eV": 0.0, "absorption_of_a_small_sphere_in_water_um2_per_um3": {"400 to 700 nm": 11, "700 to 1350 nm": 3.7}, "mean_interband_ε2_from_800_to_2500_nm": 35}, "structure": {"cell": {"a": 2.861, "c": 10.131}, "sites": [["Mo", "1a", 0, 0, 0], ["Rh", "1d", 0.5, 0.5, 0.5], ["Rh", "2h", 0.5, 0.5, 0.1836], ["Ga", "2g", 0, 0, 0.3412]], "relaxed_in": "r²SCAN", "starting_structure": "a calculated one from the Alexandria database"}, "ground_state": {"method": "r²SCAN", "program": "dft", "energy_above_hull_meV_per_atom": 16, "magnetic_order": "none"}, "notes_on_the_results": {"notes": ["The free electrons' plasma energy is 4.70 eV (4.8 across c and 4.4 along c). The mean ε₁ first rises through zero at 0.80 eV, but with an ε₂ of 37 that is too damped to count as a plasmon. The lowest zero that is sharp, or has little loss, is the plasmon at 14.01 eV.", "Up to 8 eV, the mean ε₂ of the transitions between bands has a local peak of 38 at 1.3 eV. It is already over 1 at 0.3 eV, the lowest energy that is looked at, so no onset is given. A clear window, in which it stays under 1 just above the plasmon, is looked for only where the plasmon lies under 5 eV.", "At 633 nm, by axis, ε is 3.1 + 29i across c and −10 + 24i along c. Depending on the polarisation, it reflects 58% across c and 65% along c, a contrast of 7 points.", "The absorption of a small sphere of it in water has no strong, clear peak between 0.5 and 5 eV, but rises to 65 μm² per μm³ by 5 eV. The sphere's plasmon needs ε₁ near −3.5 and a small ε₂.", "From 1.31 eV to 2.35 eV, ε₁ is negative for one polarisation and positive for another, and that is the widest of several such stretches. But to count as hyperbolic it has to be larger in size than ε₂ in both, and no such range is 0.05 eV wide. Within that stretch it comes nearest at 1.56 eV, where ε is 7.4 + 33i across c and −8.2 + 37i along c."]}, "run_times": {"this_property": ["r²SCAN single point with independent-particle optics (6 atoms, 726 k-points, 363-point k-mesh for the optics, 94 bands, k·p interpolation between the k-points): 51 s on 4 vCPUs (AMD EPYC)."]}}